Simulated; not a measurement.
{"formula": "BiCuW2O8", "space_group": "P-1", "property": "Seebeck coefficient against doping and temperature", "of": {"carriers": "electrons"}, "method": {"name": "Boltzmann equation at a constant relaxation time, on r²SCAN's bands with spin–orbit coupling", "program": "The DFT code and BoltzTraP2 26.3.1", "known_error": "In our tests on 18 doped crystals with gaps under 1 eV in r²SCAN, it missed 76 measured coefficients by 24 μV/K in the median, and nine in ten by under 100."}, "notes": ["BoltzTraP2 interpolated the bands from 411 k-points that symmetry leaves distinct, and misses further points near the edges by about 1 meV.", "Each mass is that of one parabolic band with as many electrons and the same conductivity or Seebeck coefficient. Those are of the electrons alone, and count the undoped crystal's own among them.", "The values without an axis are for grains of all orientations side by side. In so low a symmetry the axes are the conductivity's principal ones, which are found anew at each doping and temperature.", "While one sign of carrier conducts, the coefficient depends on how the relaxation time changes with energy, and not on its length. The second set of values has scattering in proportion to the density of states, which in doped crystals missed measurements by more, nearly always falling short, and sometimes had the wrong sign.", "The highest power factor is sought among the dopings of 10¹⁷ to 10²¹ per cm³ that give the coefficient the carriers' own sign, and leave the Fermi level within 0.5 eV of the gap.", "Doping only moves the Fermi level in the static crystal's bands, which is crude at 10²¹ per cm³. Phonon drag and polarons are left out, and whether the crystal can be so doped or so heated isn't calculated.", "The remaining notes are on the crystal's structure and ground state.", "A measured crystal that otherwise matches it is reported with a distortion to a lower symmetry, which the calculated one lacks.", "r²SCAN binds monovalent Cu in oxides too weakly against divalent Cu and the metal, by about 0.1 eV for each Cu atom in our test against measurement. So it makes Cu₂O unstable against CuO and Cu, though the real one is stable.", "r²SCAN puts Cu's and Ag's filled d levels too high, so such a compound's gap is typically 0.8 to 1.5 eV too narrow, and can close.", "With spin–orbit coupling a gap in r²SCAN is usually too narrow, so it needn't be nearer the real one than the gap without."], "caution": "Some of these results are doubtful; see the notes after them.", "values": {"net_doping_per_cm3": [1e+18, 1e+19, 1e+20, 1e+21], "seebeck_coefficient_microvolt_per_K": {"300 K": [-604, -407, -218, -66], "600 K": [-690, -494, -298, -117], "900 K": [-466, -512, -340, -148]}, "seebeck_coefficient_with_scattering_by_density_of_states_microvolt_per_K": {"300 K": [-533, -337, -155, -34], "600 K": [-630, -432, -238, -65], "900 K": [-522, -471, -286, -98]}, "seebeck_coefficient_by_axis_microvolt_per_K": {"best conducting": {"300 K": [-605, -408, -220, -66], "600 K": [-690, -493, -297, -112], "900 K": [-560, -520, -334, -140]}, "second": {"300 K": [-585, -388, -200, -69], "600 K": [-686, -493, -298, -127], "900 K": [-306, -505, -354, -172]}, "third": {"300 K": [-629, -431, -234, -60], "600 K": [-692, -504, -308, -141], "900 K": [-202, -473, -359, -174]}}, "conductivity_over_relaxation_time_1e18_per_ohm_m_s": {"300 K": [0.025, 0.25, 2.4, 19], "600 K": [0.02, 0.2, 1.9, 16], "900 K": [0.06, 0.17, 1.5, 12]}, "conductivity_over_relaxation_time_by_axis_1e18_per_ohm_m_s": {"best conducting": {"300 K": [0.056, 0.56, 5.4, 45], "600 K": [0.045, 0.45, 4.4, 36], "900 K": [0.12, 0.37, 3.3, 27]}, "second": {"300 K": [0.012, 0.12, 1.1, 8.0], "600 K": [0.0087, 0.086, 0.84, 6.8], "900 K": [0.031, 0.075, 0.67, 5.7]}, "third": {"300 K": [0.0063, 0.063, 0.65, 4.9], "600 K": [0.0058, 0.057, 0.56, 4.6], "900 K": [0.025, 0.053, 0.46, 4.1]}}, "undoped_seebeck_coefficient_microvolt_per_K": {"600 K": -599, "900 K": -426}, "undoped_seebeck_coefficient_with_scattering_by_density_of_states_microvolt_per_K": {"600 K": -764, "900 K": -516}, "undoped_seebeck_coefficient_by_axis_microvolt_per_K": {"best conducting": {"600 K": -784, "900 K": -548}, "second": {"600 K": -287, "900 K": -204}, "third": {"600 K": -118, "900 K": -153}}, "undoped_conductivity_over_relaxation_time_1e18_per_ohm_m_s": {"600 K": 0.0018, "900 K": 0.053}, "undoped_conductivity_over_relaxation_time_by_axis_1e18_per_ohm_m_s": {"best conducting": {"600 K": 0.0036, "900 K": 0.11}, "second": {"600 K": 0.00094, "900 K": 0.029}, "third": {"600 K": 0.00079, "900 K": 0.024}}, "undoped_carriers_of_each_sign_per_cm3": {"600 K": 7.5e+16, "900 K": 2.9e+18}, "fermi_level_above_the_conduction_band_bottom_eV": {"300 K": [-0.11, -0.05, 0.01, 0.13], "600 K": [-0.29, -0.17, -0.05, 0.11], "900 K": [-0.4, -0.32, -0.14, 0.07]}, "conductivity_mass_in_electron_masses": {"300 K": [1.1, 1.1, 1.2, 1.5], "600 K": [1.4, 1.4, 1.5, 1.8], "900 K": [1.9, 1.9, 1.9, 2.3]}, "seebeck_mass_in_electron_masses": {"300 K": [2.4, 2.4, 2.4, 2.3], "600 K": [2.3, 2.3, 2.3, 2.2], "900 K": [2.2, 2.2, 2.2, 2.0]}, "highest_power_factor_over_relaxation_time_1e10_W_per_m_K2_s": {"300 K": 13, "600 K": 25, "900 K": 29}, "doping_at_that_power_factor_per_cm3": {"300 K": 3e+20, "600 K": 5e+20, "900 K": 6e+20}, "seebeck_coefficient_at_that_power_factor_microvolt_per_K": {"300 K": -143, "600 K": -174, "900 K": -186}, "gap_of_these_bands_eV": 0.94}, "structure": {"cell": {"a": 5.01, "b": 6.052, "c": 6.161, "alpha": 109.45, "beta": 92.08, "gamma": 112.49}, "sites": [["Bi", "1a", 0, 0, 0], ["Cu", "1f", 0.5, 0, 0.5], ["W", "2i", 0.2443, 0.4767, 0.6667], ["O", "2i", 0.003, 0.254, 0.7759], ["O", "2i", 0.032, 0.6899, 0.6623], ["O", "2i", 0.4608, 0.2968, 0.5227], ["O", "2i", 0.4965, 0.7255, 0.9244]], "relaxed_in": "r²SCAN", "starting_structure": "a measured one from the Crystallography Open Database"}, "ground_state": {"method": "r²SCAN", "program": "dft", "energy_above_hull_meV_per_atom": 28, "magnetic_order": "none"}, "notes_on_the_results": {"notes": ["The undoped crystal's own electrons and holes change the coefficient by 10 μV/K or more up to 10¹⁹ per cm³ at 900 K, and the second set's often at heavier doping and lower temperature too. Those values hang on the gap, and on giving electrons and holes the same relaxation time. r²SCAN usually makes a gap too narrow. HSE06 gives these bands a gap of 1.81 eV.", "The bands have a gap of 0.94 eV, against a gap of 1.35 eV without spin–orbit coupling.", "Within 0.3 eV of their bottom, the conduction bands have minima at the zone-boundary point k = (0.5, −0.5, 0) (one valley) and at the zone-boundary point k = (0.5, 0, −0.5) (one valley, 0.02 eV higher). Here k is in the reciprocal axes of the conventional cell. Valleys with a barrier of under 15 meV between them count as one.", "The undoped values hang on the gap, and the coefficient above all on the assumption that electrons and holes have the same relaxation time. At 600 K they hold only for a perfect crystal, since a real one's defects can outnumber so few carriers. At 300 K the gap is too wide for the sums to give them.", "The remaining notes are on the crystal's structure and ground state.", "The crystal's relaxation began in space group P1 with 12 atoms in the primitive cell, and ended within 0.03 Å of the higher symmetry of space group P-1."]}, "run_times": {"this_property": ["r²SCAN+SOC single point with band energies, 3 runs (12 atoms, 64 k-points): from 40 s (bands at 122 k-points) to 59 s (bands at 219 k-points) on 16 vCPUs (AMD EPYC), summing to 2.5 min.", "BoltzTraP2, band interpolation and Boltzmann transport (12 atoms, 8 bands, 411 irreducible k-points): 10 s on 4 vCPUs (AMD EPYC).", "BoltzTraP2, band interpolation and search for valleys (12 atoms, 8 bands, 411 irreducible k-points): 6 s on 4 vCPUs (AMD EPYC).", "Together these used 42 vCPU-minutes."]}}